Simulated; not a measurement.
{"formula": "SrN2", "space_group": "I4/mmm", "property": "surface energy and work function", "of": {"face": "(1 1 0)", "termination": "SrN2, with SrN2 at 2.71 Å beneath it as cut"}, "method": {"name": "r²SCAN on a slab", "program": "dft", "known_error": "In our r²SCAN tests on four faces of Fe and Ni, work functions were 0.25 to 1.0 eV too low, and Fe's mean surface energy matched measurement; other magnets' are untested."}, "notes": ["The slab was started in the crystal's magnetic order, and no other was tried at the face.", "The surface stress is rough: in our test on one face of a metal, it went from 0.8 to 1.9 N/m with the mesh and the thickness.", "The cut breaks 23.4 Sr–N (2.78 Å) bonds per nm², for the two new faces together.", "The slab is bare and stoichiometric. A learned potential (PET-OMat) chose its cut and starting positions, from which r²SCAN relaxed it. A reconstruction may have been missed, and no other thickness was tried.", "The remaining notes are on the crystal's structure and ground state.", "The measured crystal that matches it was made under high pressure, and may be only metastable at normal pressure.", "r²SCAN makes azides too stable beside N₂. So an azide can seem stable though the real one would release energy by giving off N₂."], "caution": "The crystal's structure or ground state is in some doubt; see the notes after the results.", "structure": {"cell": {"a": 3.832, "c": 6.302}, "sites": [["Sr", "2a", 0, 0, 0], ["N", "4e", 0, 0, 0.4001]], "relaxed_in": "r²SCAN", "starting_structure": "a measured one from the Crystallography Open Database", "slab": {"atoms": 24, "thickness_A": 10.8, "surface_cell": {"a": 5.42, "b": 6.3, "gamma": 90.0}}}, "values": {"surface_energy_J_per_m2": 0.45, "work_function_eV": 1.83, "tensile_surface_stress_averaged_over_directions_N_per_m": 0.9, "outer_atoms_move_out_from_slab_middle_A": {"Sr": -0.09, "N": 0.0}}, "ground_state": {"method": "r²SCAN", "program": "dft", "energy_above_hull_meV_per_atom": 0, "magnetic_order": "antiferromagnetic"}, "notes_on_the_results": {"notes": ["The slab has a gap of 0.10 eV, at whose middle the Fermi level is taken.", "The remaining notes are on the crystal's structure and ground state.", "Only some starts reach its moments, and DFT often gives such a metal moments that the real one lacks, so this one's may not be real.", "The ground state's bands, in r²SCAN, touch or overlap only slightly, and that functional can close a real gap."]}, "run_times": {"this_property": ["The learned potential PET-OMat, first guess at the structure, which DFT may not use (6 atoms): 10 s on 4 vCPUs (AMD EPYC).", "The learned potential PET-OMat, screening and relaxations of candidate slabs, 3 runs (at most 96 atoms): from 37 s (1 face) to 4.6 min (13 faces) on 16 vCPUs (AMD EPYC), summing to 6.7 min.", "r²SCAN relaxation in a fixed cell, 4 runs (spin-polarised, cell with vacuum): from 13 s (12 atoms, 100 k-points, 4 steps) to 5.3 min (48 atoms, 30 k-points, 7 steps) on 16 vCPUs (AMD EPYC), summing to 6.9 min.", "r²SCAN single point, 8 runs (spin-polarised): from 9 s (6 atoms, 2,475 k-points) to 5.2 min (48 atoms, 60 k-points, cell with vacuum) on 16 vCPUs (AMD EPYC), summing to 8.8 min.", "r²SCAN single point with band energies, 2 runs (spin-polarised, cell with vacuum): 21 s (12 atoms, 225 k-points, bands at 23 k-points) and 52 s (24 atoms, 90 k-points, bands at 22 k-points) on 16 vCPUs (AMD EPYC).", "Together these used 6.3 vCPU-hours.", "These runs were for 4 cuts of its faces together."]}}